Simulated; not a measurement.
{"material": "amorphous SiO₂/largely crystalline HfO₂ with an oxide layer of 75% Ta and 25% Li", "family": "dipole layers between amorphous silica and largely crystalline hafnia", "design": {"dopant": "Li", "codopant": "Ta", "share": 75}, "added_cations_1e14_per_cm2": {"Li": 1.81, "Ta": 5.44}, "method": "Learned potentials made this structure. NEP89 quenched the two films, and PET-MAD relaxed them, and then, with every mass set to 25 u, melted the middle of the stack at 5000 K, held it at 3200 K for 4.5 ps, cooled it to 1400 K in 9 ps and then to 100 K, and relaxed it. r²SCAN at 500 eV (PAW, Γ point, dipole correction) then relaxed it for up to 12 steps, towards 0.12 eV/Å. Atoms tagged 0 stayed where the potentials put them, and those tagged 2 moved as one body. The undoped stacks' and crystalline oxides' values were calculated beforehand in the DFT code, with the same PAW files. A threshold shift is the vacuum step of a blank, which is the same stack with a layer of HfO₂, less this stack's.", "check_against_measurements": "This method missed its check: for six elements, differences between mean shifts were 0.32 V off, where 0.25 was allowed and predicting no change gives 0.44. That supports a large change's direction, and not its size. The other quantities are unchecked. No measured shift was compared for Li.", "limits": "There is no silicon channel, gate metal or fixed charge, and the layer was put at the interface by hand. The potentials have no explicit long-range electrostatics. PET-MAD's energies favour large dipoles more than r²SCAN's do, so it probably exaggerates differences between layers. The slab's free faces can set its gap. The melt's height is fixed by an assumed volume for each oxide, which the added thickness mostly repeats.", "note": "This is one small glass. Its step scatters from glass to glass by 0.6 to 1.2 V, depending on the layer, so only the mean of many is a prediction. A state's shares are as the DFT code divides it among the atoms, and another division would give other shares.", "zero_of_the_shifts": "The blank only adds HfO₂ to HfO₂, which should shift nothing, yet its vacuum step lies 0.26 ± 0.05 V from that of the stack with no layer, for an unknown cause. So the zero of these shifts is unsure by about that much, and those from the blank were mostly more negative than the measured ones.", "threshold_shift_of_all_cells_V": {"mean": -0.517, "standard_error": 0.08, "cells": 126, "mean_from_the_stack_with_no_layer": -0.257}, "r2SCAN": {"vacuum_step_hafnia_less_silica_eV": -1.532, "slab_gap_eV": 3.914, "highest_filled_state_shares": {"O": 0.94, "Si": 0.0, "Hf": 0.06, "Ta": 0.0, "Li": 0.0}, "lowest_empty_state_shares": {"O": 0.41, "Si": 0.02, "Hf": 0.17, "Ta": 0.41, "Li": 0.0}, "threshold_shift_V": 0.07, "largest_force_left_eV_per_angstrom": 1.025, "dopants": {"Li": {"effective_coordination_number": 3.81, "oxygen_bond_angstrom": 2.055, "share_of_its_oxygens_on_Si": 0.0, "share_of_its_oxygens_on_Hf": 0.78}, "Ta": {"effective_coordination_number": 4.66, "oxygen_bond_angstrom": 1.913, "share_of_its_oxygens_on_Si": 0.37, "share_of_its_oxygens_on_Hf": 0.56}}, "Si_O_Si_bridges": 42, "oxygens_on_one_Si": 14, "O_O_bonds": 0}, "structure_from_the_learned_potentials": {"cell_angstrom": [10.5, 10.5, 29.0], "elements": "O Si O O O O O O O O O O O Si Si Si O O Si Si O O O O Si Si O Si Si O Si O Si O O O O Si O Si Si O O O Si O O O O O Si O O O O O O O Si O Si O Si O O Si Si Si Si O O O Hf O O Hf Hf O O O O O O O O O O O O Hf O O O Hf O Hf O O O O O O Hf O Hf O O Hf Hf Hf O O Hf O O O Hf Hf O O O O Hf O Hf Hf O Hf O Hf O Hf O O Hf Hf O O O Hf O O O Hf Ta O O O O O O O O Li Ta O Ta O O Ta Li Ta O O O O Ta O", "tags": "011001110001000011001101111100011001001110000010100101100001111000110011111211222221112122211112112122211122112122221122112121221122211222111212111111111111111111111111", "positions_angstrom": [[9.02, 7.674, 6.069], [2.366, 3.757, 13.392], [2.319, 0.187, 12.542], [6.569, 7.898, 8.679], [5.704, 0.952, 7.721], [3.409, 7.896, 16.516], [5.469, 6.377, 18.168], [10.366, 0.778, 11.546], [7.184, 9.766, 6.131], [5.627, 4.313, 5.503], [6.888, 3.154, 7.388], [2.604, 5.27, 12.657], [9.786, 10.264, 6.029], [10.114, 6.482, 6.407], [3.222, 9.884, 6.349], [6.782, 3.162, 5.76], [9.592, 8.844, 12.192], [7.431, 6.956, 16.393], [4.653, 4.762, 6.769], [9.652, 3.538, 6.044], [5.605, 6.258, 10.37], [0.493, 6.948, 12.724], [3.261, 10.345, 7.901], [5.818, 2.617, 9.755], [2.026, 6.872, 12.563], [1.823, 7.772, 9.751], [1.959, 9.38, 9.741], [9.72, 7.358, 11.492], [9.175, 4.836, 8.666], [6.327, 1.685, 5.269], [5.993, 0.391, 6.197], [7.989, 10.059, 10.491], [6.011, 2.99, 11.312], [0.166, 2.249, 5.902], [3.303, 5.57, 6.344], [9.756, 2.281, 15.067], [5.41, 5.811, 7.735], [2.508, 6.942, 6.761], [5.82, 1.732, 12.231], [10.044, 3.673, 14.327], [7.891, 8.733, 9.454], [2.224, 7.022, 8.354], [3.272, 8.268, 6.269], [9.987, 6.098, 7.999], [8.67, 9.215, 6.56], [1.891, 0.118, 5.728], [8.509, 7.564, 10.319], [4.352, 3.371, 7.605], [9.657, 3.651, 12.781], [10.084, 5.055, 5.597], [0.534, 0.724, 6.431], [9.634, 4.307, 10.146], [1.067, 7.062, 6.05], [2.19, 1.409, 10.189], [8.901, 6.0, 12.038], [8.748, 9.251, 8.181], [8.274, 3.358, 5.188], [9.363, 3.619, 7.627], [5.638, 2.512, 8.194], [3.01, 7.689, 13.554], [8.992, 10.292, 11.821], [0.85, 7.299, 16.265], [8.87, 4.473, 11.594], [4.597, 10.316, 5.629], [0.81, 0.624, 8.061], [6.348, 6.304, 8.935], [1.43, 1.232, 11.662], [1.924, 8.582, 16.35], [2.168, 0.381, 8.951], [7.698, 5.417, 8.93], [8.156, 0.392, 13.079], [2.814, 7.124, 11.06], [0.102, 7.625, 18.519], [7.172, 0.016, 15.589], [7.15, 8.85, 20.16], [1.903, 0.748, 23.38], [1.863, 10.34, 19.696], [9.245, 1.044, 17.663], [3.652, 7.146, 23.811], [3.652, 9.953, 23.752], [7.151, 9.955, 23.76], [7.154, 1.897, 23.81], [3.653, 4.704, 23.757], [3.662, 0.847, 19.978], [9.039, 6.297, 18.079], [3.51, 3.492, 20.037], [8.893, 4.75, 21.804], [0.163, 6.136, 19.941], [8.902, 7.472, 21.996], [8.902, 0.75, 23.382], [5.401, 9.998, 21.798], [1.896, 1.485, 18.325], [8.972, 3.866, 17.896], [5.535, 10.318, 19.69], [0.28, 8.855, 20.129], [1.903, 5.998, 23.384], [3.611, 5.231, 15.886], [3.721, 6.026, 19.964], [8.892, 9.999, 21.798], [5.912, 2.273, 14.944], [7.151, 4.706, 23.765], [5.402, 4.75, 21.803], [5.404, 0.749, 23.383], [6.571, 4.444, 16.128], [6.185, 0.545, 13.768], [3.538, 8.832, 20.025], [3.653, 1.894, 23.81], [0.154, 3.335, 22.284], [0.064, 2.426, 18.436], [1.915, 5.028, 19.738], [1.9, 4.746, 21.802], [7.208, 0.866, 19.748], [3.655, 8.584, 22.281], [1.904, 2.22, 21.992], [5.403, 7.471, 21.998], [1.9, 9.995, 21.797], [5.488, 4.894, 19.633], [8.836, 4.915, 19.721], [0.151, 9.954, 23.75], [0.154, 7.146, 23.81], [2.018, 9.59, 15.142], [0.05, 0.922, 19.881], [0.153, 8.583, 22.28], [1.398, 4.066, 17.836], [7.153, 3.34, 22.287], [8.82, 10.311, 19.678], [7.154, 7.148, 23.812], [3.654, 3.335, 22.284], [0.117, 3.577, 20.11], [1.792, 5.44, 16.418], [0.155, 1.895, 23.809], [8.902, 6.0, 23.387], [5.405, 2.222, 21.998], [7.15, 3.712, 20.168], [7.183, 7.638, 18.388], [5.404, 5.999, 23.388], [8.903, 2.223, 21.996], [0.152, 4.704, 23.755], [7.221, 6.174, 19.82], [3.899, 7.533, 18.499], [3.483, 2.389, 16.528], [1.903, 7.469, 21.994], [5.363, 6.213, 13.308], [7.152, 8.589, 22.284], [4.803, 3.478, 15.765], [0.412, 7.298, 10.291], [8.92, 8.835, 18.266], [2.024, 6.474, 18.245], [5.544, 8.924, 18.151], [4.956, 3.733, 17.982], [4.745, 4.015, 11.584], [3.735, 3.404, 14.077], [9.41, 4.93, 15.157], [5.492, 10.337, 16.588], [8.938, 0.617, 15.795], [4.439, 0.096, 14.968], [4.532, 5.837, 11.819], [5.053, 9.552, 12.834], [1.185, 4.115, 14.549], [3.396, 9.69, 13.727], [4.445, 6.788, 15.042], [8.15, 5.256, 16.527], [5.15, 1.016, 18.039], [1.7, 2.688, 12.394], [7.386, 3.817, 11.52], [1.591, 9.149, 17.899], [3.776, 2.201, 18.452], [9.956, 9.745, 15.573]]}, "structure_after_r2SCAN": {"cell_angstrom": [10.5, 10.5, 29.0], "elements": "O Si O O O O O O O O O O O Si Si Si O O Si Si O O O O Si Si O Si Si O Si O Si O O O O Si O Si Si O O O Si O O O O O Si O O O O O O O Si O Si O Si O O Si Si Si Si O O O Hf O O Hf Hf O O O O O O O O O O O O Hf O O O Hf O Hf O O O O O O Hf O Hf O O Hf Hf Hf O O Hf O O O Hf Hf O O O O Hf O Hf Hf O Hf O Hf O Hf O O Hf Hf O O O Hf O O O Hf Ta O O O O O O O O Li Ta O Ta O O Ta Li Ta O O O O Ta O", "tags": "011001110001000011001101111100011001001110000010100101100001111000110011111211222221112122211112112122211122112122221122112121221122211222111212111111111111111111111111", "positions_angstrom": [[9.02, 7.674, 6.069], [2.23, 3.652, 13.223], [2.282, 0.143, 12.467], [6.569, 7.898, 8.679], [5.704, 0.952, 7.721], [2.548, 7.273, 16.163], [4.866, 6.112, 17.761], [10.352, 0.682, 11.434], [7.184, 9.766, 6.131], [5.627, 4.313, 5.503], [6.888, 3.154, 7.388], [2.57, 5.115, 12.507], [9.786, 10.264, 6.029], [10.114, 6.482, 6.407], [3.222, 9.884, 6.349], [6.782, 3.162, 5.76], [9.57, 8.794, 12.233], [6.864, 6.676, 16.019], [4.653, 4.762, 6.769], [9.652, 3.538, 6.044], [5.612, 6.263, 10.389], [0.604, 7.005, 12.718], [3.261, 10.345, 7.901], [5.779, 2.594, 9.758], [2.081, 6.702, 12.351], [1.786, 7.778, 9.709], [1.933, 9.39, 9.734], [9.736, 7.342, 11.482], [9.175, 4.836, 8.666], [6.327, 1.685, 5.269], [5.993, 0.391, 6.197], [7.972, 10.027, 10.51], [6.023, 3.038, 11.289], [0.166, 2.249, 5.902], [3.303, 5.57, 6.344], [9.717, 2.033, 14.879], [5.41, 5.811, 7.735], [2.508, 6.942, 6.761], [6.045, 1.773, 12.23], [9.913, 3.443, 14.151], [7.884, 8.704, 9.448], [2.224, 7.022, 8.354], [3.272, 8.268, 6.269], [9.987, 6.098, 7.999], [8.67, 9.215, 6.56], [1.891, 0.118, 5.728], [8.465, 7.541, 10.357], [4.352, 3.371, 7.605], [9.521, 3.43, 12.61], [10.084, 5.055, 5.597], [0.534, 0.724, 6.431], [9.673, 4.304, 10.114], [1.067, 7.062, 6.05], [2.214, 1.416, 10.159], [9.039, 5.946, 12.056], [8.748, 9.251, 8.181], [8.274, 3.358, 5.188], [9.363, 3.619, 7.627], [5.638, 2.512, 8.194], [3.341, 7.371, 13.18], [9.021, 10.234, 11.78], [0.137, 6.983, 15.986], [8.865, 4.452, 11.527], [4.597, 10.316, 5.629], [0.81, 0.624, 8.061], [6.348, 6.304, 8.935], [1.402, 1.16, 11.58], [1.139, 8.347, 15.91], [2.168, 0.381, 8.951], [7.698, 5.417, 8.93], [8.265, 0.317, 13.134], [2.751, 7.032, 10.868], [-0.487, 7.314, 18.173], [7.117, -0.43, 15.275], [6.554, 8.532, 19.792], [1.321, 0.434, 23.008], [1.277, 10.055, 19.31], [8.824, 0.82, 17.123], [3.07, 6.832, 23.44], [3.07, 9.639, 23.381], [6.569, 9.641, 23.388], [6.572, 1.583, 23.439], [3.071, 4.39, 23.386], [3.081, 0.548, 19.639], [8.416, 6.026, 17.756], [2.936, 3.2, 19.682], [8.311, 4.436, 21.432], [-0.47, 5.835, 19.61], [8.32, 7.158, 21.624], [8.32, 0.436, 23.011], [4.819, 9.684, 21.427], [1.36, 1.196, 17.954], [8.475, 3.615, 17.516], [4.956, 10.002, 19.333], [-0.3, 8.578, 19.758], [1.321, 5.684, 23.013], [3.37, 4.884, 15.611], [3.17, 5.737, 19.583], [8.31, 9.685, 21.426], [5.601, 1.807, 14.935], [6.569, 4.392, 23.394], [4.82, 4.436, 21.431], [4.822, 0.435, 23.012], [6.189, 4.145, 15.81], [6.077, 0.337, 13.587], [2.978, 8.54, 19.688], [3.07, 1.58, 23.438], [-0.428, 3.021, 21.912], [-0.434, 2.192, 17.983], [1.316, 4.739, 19.388], [1.318, 4.432, 21.43], [6.662, 0.539, 19.361], [3.073, 8.27, 21.91], [1.322, 1.906, 21.621], [4.821, 7.157, 21.627], [1.318, 9.681, 21.425], [4.927, 4.633, 19.272], [8.257, 4.602, 19.364], [-0.432, 9.64, 23.378], [-0.428, 6.832, 23.438], [1.847, 9.078, 14.642], [-0.531, 0.648, 19.436], [-0.429, 8.269, 21.908], [0.975, 3.863, 17.463], [6.571, 3.026, 21.915], [8.274, 10.004, 19.324], [6.572, 6.834, 23.441], [3.072, 3.021, 21.912], [-0.434, 3.277, 19.715], [1.556, 5.378, 16.125], [-0.428, 1.581, 23.437], [8.319, 5.686, 23.016], [4.823, 1.908, 21.626], [6.581, 3.415, 19.803], [6.588, 7.351, 18.022], [4.822, 5.685, 23.016], [8.321, 1.909, 21.624], [-0.43, 4.39, 23.384], [6.625, 5.874, 19.443], [3.273, 7.27, 18.145], [2.993, 2.072, 16.209], [1.321, 7.155, 21.623], [5.674, 6.058, 13.324], [6.57, 8.275, 21.912], [4.436, 3.112, 15.58], [0.355, 7.346, 10.252], [8.336, 8.564, 17.89], [1.396, 6.267, 18.046], [4.947, 8.644, 17.758], [4.489, 3.399, 17.676], [4.767, 4.03, 11.618], [3.567, 3.083, 13.814], [9.116, 4.64, 14.903], [5.367, 10.227, 16.348], [8.858, 0.246, 15.306], [4.35, -0.395, 14.787], [4.646, 5.865, 11.934], [4.972, 9.565, 12.426], [1.006, 4.02, 14.337], [3.345, 9.403, 13.451], [4.937, 6.256, 15.283], [7.752, 5.013, 16.155], [4.628, 0.746, 17.743], [1.504, 2.633, 12.242], [7.346, 3.954, 11.383], [1.111, 8.869, 17.537], [3.22, 1.899, 18.135], [10.117, 9.474, 15.537]]}, "run_times": ["melt and quench of 2 cells with the learned potential PET-MAD, 64 runs (168 atoms): 2,199 to 11,601 s each on 4 vCPUs (AMD EPYC, Intel Xeon).", "r²SCAN relaxation, 127 runs (168 atoms): 124 to 690 s each on 16 vCPUs (AMD EPYC, Intel Xeon).", "HSE06 single point, 4 runs (168 atoms): 436 to 1,161 s each on 16 vCPUs (AMD EPYC, Intel Xeon)."]}